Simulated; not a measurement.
{"formula": "BaNiRuP2", "space_group": "I-4m2", "property": "electric field gradients and quadrupole couplings", "method": {"name": "r²SCAN", "program": "our DFT code", "known_error": "In our tests on 74 crystals, none a known magnet or with a U, 83 quadrupole couplings lay typically 10% from the measured ones, but small ones can be far off, and in four salts with nearly degenerate d orbitals Fe's Mössbauer splittings were mostly 1.6 to 3 times too large."}, "notes": ["The gradients are for atoms at rest. Vzz is the tensor's principal value of largest size. A coupling is the size of eQVzz/h, for the isotope's tabulated quadrupole moment Q (Stone, IAEA, INDC(NDS)-0833, 2021).", "The gradient at Ni is less sure than the known error says. In our repeats of gradients over 0.3 × 10²¹ V/m² that passed our other checks, our DFT code's and VASP's sizes differed by over a quarter at 17 of 48 sites of Ni and 12 of 44 of Ir, against 4% of all others.", "The gradients are those of the magnetic state, whose order, uneven filling of the orbitals or slight distortion can give a site a gradient or an asymmetry that the structure's symmetry forbids. Where it makes a site's atoms differ, the largest is given. An NQR line leaves out the hyperfine field of that order, which would split it."], "caution": "Some of these results are doubtful; see the notes after them.", "structure": {"cell": {"a": 3.872, "c": 12.713}, "sites": [["Ba", "2a", 0, 0, 0], ["Ni", "2c", 0, 0.5, 0.25], ["Ru", "2d", 0, 0.5, 0.75], ["P", "4e", 0, 0, 0.346]], "relaxed_in": "r²SCAN", "starting_structure": "a calculated one from the Alexandria database"}, "values": {"sites": {"Ba": {"Vzz_1e21_V_per_m2": -9.67, "asymmetry": 0.0, "Vzz_axis": "along c", "isotope": "137Ba", "quadrupole_coupling_size_MHz": 55.2, "highest_NQR_line_MHz": 27.6}, "Ni": {"Vzz_1e21_V_per_m2": -0.2, "asymmetry": 0.0, "isotope": "61Ni", "quadrupole_coupling_size_MHz": 0.789, "highest_NQR_line_MHz": 0.394}, "Ru": {"Vzz_1e21_V_per_m2": -0.73, "asymmetry": 0.0, "isotope": "101Ru", "quadrupole_coupling_size_MHz": 8.08, "highest_NQR_line_MHz": 2.42}, "P": {"Vzz_1e21_V_per_m2": 1.93, "asymmetry": 0.58}}}, "ground_state": {"method": "r²SCAN", "program": "our DFT code", "energy_above_hull_meV_per_atom": 37, "magnetic_order": "ferromagnetic", "kind_of_order_is_decided_in_this_method": false}, "notes_on_the_results": {"notes": ["At Ni, Ru and P, a coarser mesh of k-points may change the gradient by up to a quarter, or by 0.04 × 10²¹ V/m² where it is small.", "The remaining notes are on the crystal's structure and ground state.", "The magnetic order is undecided, since the lowest states are too close to rank with confidence. DFT often gives a metal weak moments that the real one lacks, so this one's may not be real."]}, "run_times": {"this_property": ["Our DFT code, r²SCAN single point with electric field gradients (5 atoms, 3,969 k-points, spin-polarised): 43 s on 16 vCPUs (AMD EPYC).", "Our DFT code, r²SCAN single point with electric field gradients (5 atoms, 1,944 k-points, spin-polarised): 95 s on 4 vCPUs (AMD EPYC).", "Together these used 18 vCPU-minutes."]}}